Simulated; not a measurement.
{"formula": "In2O3", "space_group": "Pbcn", "property": "Seebeck coefficient against doping and temperature", "of": {"carriers": "electrons"}, "method": {"name": "Boltzmann equation at a constant relaxation time, on HSE06's bands with spin–orbit coupling, as our own script fitted them to its levels and r²SCAN's", "program": "The DFT code and BoltzTraP2 26.3.1"}, "notes": ["BoltzTraP2 interpolated the bands from 180 k-points that symmetry leaves distinct, and misses further points near the edges by about 4 meV.", "Each mass is that of one parabolic band with as many electrons and the same conductivity or Seebeck coefficient.", "The values without an axis are for grains of all orientations side by side.", "While one sign of carrier conducts, the coefficient depends on how the relaxation time changes with energy, and not on its length. The second set of values has scattering in proportion to the density of states, which in doped crystals missed measurements by more, nearly always falling short, and sometimes had the wrong sign.", "The highest power factor is sought among the dopings of 10¹⁷ to 10²¹ per cm³ that give the coefficient the carriers' own sign, and leave the Fermi level within 0.5 eV of the gap.", "Doping only moves the Fermi level in the static crystal's bands, which is crude at 10²¹ per cm³. Phonon drag and polarons are left out, and whether the crystal can be so doped or so heated isn't calculated.", "The remaining notes are on the crystal's structure and ground state.", "The gap of an oxide of Zn, Cd, In or tetravalent Sn in r²SCAN is often half the real one."], "caution": "Some of these results are doubtful; see the notes after them.", "structure": {"cell": {"a": 7.974, "b": 5.516, "c": 5.611}, "sites": [["In", "8d", 0.1146, 0.2475, 0.0288], ["O", "4c", 0, 0.9573, 0.25], ["O", "8d", 0.1508, 0.3903, 0.3955]], "relaxed_in": "r²SCAN", "starting_structure": "a calculated one from the Materials Project"}, "values": {"net_doping_per_cm3": [1e+18, 1e+19, 1e+20, 1e+21], "seebeck_coefficient_microvolt_per_K": {"300 K": [-286, -115, -29, null], "600 K": [-375, -188, -58, null], "900 K": [-429, -236, -84, null]}, "seebeck_coefficient_with_scattering_by_density_of_states_microvolt_per_K": {"300 K": [-238, -81, -15, null], "600 K": [-325, -144, -31, null], "900 K": [-377, -188, -48, null]}, "seebeck_coefficient_by_axis_microvolt_per_K": {"a": {"300 K": [-286, -115, -29, null], "600 K": [-375, -188, -58, null], "900 K": [-429, -237, -85, null]}, "b": {"300 K": [-286, -115, -29, null], "600 K": [-375, -187, -58, null], "900 K": [-428, -236, -84, null]}, "c": {"300 K": [-286, -115, -29, null], "600 K": [-375, -188, -58, null], "900 K": [-429, -236, -84, null]}}, "conductivity_over_relaxation_time_1e18_per_ohm_m_s": {"300 K": [0.14, 1.4, 12, null], "600 K": [0.14, 1.3, 12, null], "900 K": [0.13, 1.3, 12, null]}, "conductivity_over_relaxation_time_by_axis_1e18_per_ohm_m_s": {"a": {"300 K": [0.14, 1.4, 12, null], "600 K": [0.13, 1.3, 12, null], "900 K": [0.13, 1.3, 12, null]}, "b": {"300 K": [0.14, 1.4, 12, null], "600 K": [0.14, 1.3, 12, null], "900 K": [0.13, 1.3, 12, null]}, "c": {"300 K": [0.14, 1.4, 12, null], "600 K": [0.14, 1.3, 12, null], "900 K": [0.13, 1.3, 12, null]}}, "fermi_level_above_the_conduction_band_bottom_eV": {"300 K": [-0.02, 0.08, 0.37, null], "600 K": [-0.09, 0.05, 0.36, null], "900 K": [-0.19, 0.01, 0.35, null]}, "conductivity_mass_in_electron_masses": {"300 K": [0.2, 0.21, 0.24, null], "600 K": [0.21, 0.21, 0.24, null], "900 K": [0.22, 0.22, 0.24, null]}, "seebeck_mass_in_electron_masses": {"300 K": [0.2, 0.2, 0.21, null], "600 K": [0.2, 0.2, 0.21, null], "900 K": [0.2, 0.2, 0.21, null]}, "highest_power_factor_over_relaxation_time_1e10_W_per_m_K2_s": {"300 K": 1.8, "600 K": 5.0, "900 K": 9.1}, "doping_at_that_power_factor_per_cm3": {"300 K": 7e+18, "600 K": 2e+19, "900 K": 4e+19}, "seebeck_coefficient_at_that_power_factor_microvolt_per_K": {"300 K": -134, "600 K": -134, "900 K": -133}, "gap_of_these_bands_eV": 2.48}, "ground_state": {"method": "r²SCAN", "program": "dft", "energy_above_hull_meV_per_atom": 39, "magnetic_order": "none"}, "notes_on_the_results": {"notes": ["The bands are r²SCAN's, corrected by a fit to HSE06's own levels at 38 k-points. Near the edges the fit misses a point that is left out of it by about 6 meV, on average.", "The bands have a gap of 2.48 eV, against a gap of 1.58 eV in r²SCAN with spin–orbit coupling.", "Within 0.3 eV of their bottom, the conduction bands have minima at Γ (one valley).", "A null Seebeck coefficient at one doping is where the Fermi level would lie over 0.5 eV beyond the gap, which wasn't calculated.", "The remaining notes are on the crystal's structure and ground state.", "The crystal lies 39 meV per atom above another structure of this formula, a measured one (COD 2310009) in space group Ia-3."], "on_the_method": {"known_error": "In our only tests with gaps over 1 eV in r²SCAN, on three oxides and TiCoSb, whose gaps reach 2.2 eV, it fell short of all 14 measured coefficients, typically by a third."}}, "run_times": {"this_property": ["r²SCAN+SOC single point with band energies, 8 runs (20 atoms, 36 k-points): from 8 s (bands at 4 k-points) to 25 s (bands at 49 k-points) on 16 vCPUs (AMD EPYC), summing to 2.2 min.", "Gaussian-process model of a hybrid's correction to the bands, 3 runs: 1 to 2 s each on 4 vCPUs (Intel Xeon), summing to 5 s.", "HSE06+SOC single point with band energies, 4 runs (20 atoms, 3×3×3 k-mesh, light settings): from 83 s (bands at 6 k-points) to 1.7 min (bands at 9 k-points) on 32 vCPUs (AMD EPYC), summing to 6.0 min.", "BoltzTraP2, band interpolation and Boltzmann transport (20 atoms, 16 bands, 180 irreducible k-points): 11 s on 4 vCPUs (Intel Xeon).", "BoltzTraP2, band interpolation and search for valleys (20 atoms, 16 bands, 180 irreducible k-points): 8 s on 4 vCPUs (Intel Xeon).", "Together these used 3.8 vCPU-hours."]}}